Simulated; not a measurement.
{"formula": "ZnTiNb2O8", "space_group": "P2", "property": "electronic permittivity and Born charges", "method": {"name": "HSE06 perturbation theory, with the ions held, on the structure from r²SCAN", "program": "dft", "known_error": "In our tests of HSE06 on 19 crystals without moments, the electronic permittivity was typically 2% from the measured one, and at worst 35% too low."}, "notes": ["The indices and the reflectance, at normal incidence, hold well below the gap and above the vibrations, and the polarisability is by Clausius and Mossotti's relation. A single permittivity is a mean over directions, and the single index and the reflectance follow from the mean electronic permittivity. The principal indices are listed lowest first, and the birefringence is their spread.", "Tensors have x along a and y in the plane of a and b, and a Born tensor is that of the atom at its site's listed position, with a row for each direction of the field. An element's sites are numbered in the structure's order.", "The structure's stability wasn't tested in HSE06.", "The remaining notes are on the crystal's structure and ground state.", "The gap in r²SCAN is typically 20 to 30% too narrow, by our tests."], "structure": {"cell": {"a": 4.699, "b": 5.687, "c": 4.958, "beta": 91.54}, "sites": [["Zn", "1a", 0, 0, 0], ["Ti", "1c", 0.5, 0.4727, 0], ["Nb", "1b", 0, 0.6172, 0.5], ["Nb", "1d", 0.5, 0.1098, 0.5], ["O", "2e", 0.2255, 0.9125, 0.3399], ["O", "2e", 0.2428, 0.6777, 0.8198], ["O", "2e", 0.2627, 0.4213, 0.3197], ["O", "2e", 0.291, 0.2021, 0.8141]], "relaxed_in": "r²SCAN", "starting_structure": "a calculated one from the Materials Project"}, "values": {"electronic_permittivity": 5.25, "refractive_index": 2.29, "principal_refractive_indices": [2.183, 2.289, 2.395], "birefringence": 0.212, "reflectance_below_the_gap": 0.154, "electronic_polarisability_Å3_per_formula_unit": 18.5, "electronic_permittivity_tensor": [[5.53, 0, 0.24], [0, 4.76, 0], [0.24, 0, 5.44]], "born_charges_e": [{"site": "Zn", "mean": 2.73, "tensor": [[2.83, 0, -0.05], [0, 2.49, 0], [-0.18, 0, 2.87]]}, {"site": "Ti", "mean": 6.1, "tensor": [[5.95, 0, -0.01], [0, 4.96, 0], [1.66, 0, 7.41]]}, {"site": "Nb1", "mean": 7.45, "tensor": [[8.83, 0, 0.42], [0, 6.25, 0], [0.72, 0, 7.26]]}, {"site": "Nb2", "mean": 6.18, "tensor": [[6.39, 0, 0.92], [0, 6.17, 0], [-0.94, 0, 5.99]]}, {"site": "O1", "mean": -2.7, "tensor": [[-3.14, -1.79, -0.77], [-1.68, -3.07, -0.29], [-0.6, -0.1, -1.89]]}, {"site": "O2", "mean": -3.05, "tensor": [[-3.28, 0.85, -2.07], [0.86, -2.17, 0.44], [-2.09, 0.47, -3.68]]}, {"site": "O3", "mean": -2.9, "tensor": [[-3.43, 1.46, 1.48], [1.25, -2.39, -0.33], [1.32, -0.28, -2.88]]}, {"site": "O4", "mean": -2.58, "tensor": [[-2.14, -0.3, 0.72], [-0.22, -2.31, -0.86], [0.74, -1.08, -3.3]]}]}, "ground_state": {"method": "r²SCAN", "program": "dft", "energy_above_hull_meV_per_atom": 23, "magnetic_order": "none"}, "run_times": {"this_property": ["HSE06 single point (12 atoms, 3×3×3 k-mesh): 12 s on 16 vCPUs (AMD EPYC).", "HSE06 DFPT permittivity and Born charges with their ground state (12 atoms, 3×3×3 k-mesh, further k-points of its own for the field's response): 38 s on 16 vCPUs (AMD EPYC).", "Together these used 13 vCPU-minutes."]}}